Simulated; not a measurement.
{"formula": "ZnW2O6", "space_group": "Cc", "property": "magnetic ordering temperature, exchange couplings and magnons", "method": {"name": "r²SCAN linear response, with a classical Monte Carlo", "program": "The DFT code and UppASD 6.0.2", "known_error": "On insulators it came within a fifth of the measured ordering temperature for 10 of 16 in our first test, but within a quarter for only 3 of 11 in a second, where it gave 0.5 to 5 times the measured one."}, "notes": ["These values belong to the calculated collinear order, which may well not be the real one, and another order would have others.", "The spins are turned slightly, with all the electrons free to relax, and the energy is mapped on E = −Σ J e·e over pairs of unit vectors, so a positive J favours parallel spins.", "The response is on a k-mesh of 128 points, with 372 empty bands and a smearing of 0.1 eV.", "The response leaves out the U with which the crystal was relaxed.", "The Curie–Weiss temperature is much rougher than an ordering temperature, and can have the wrong sign where couplings compete.", "An element's sites are numbered as they come in the structure.", "The values leave out spin–orbit coupling.", "The remaining notes are on the crystal's structure and ground state.", "The gap in r²SCAN+U may be too narrow, but a U on Mo or W can also open a gap in a crystal that is really a metal.", "The magnetic orders were compared without spin–orbit coupling, which is strong on W, and can change which is lowest.", "r²SCAN+U can choose the wrong magnetic order, or give one to a crystal that really has none.", "A U can give moments to a compound with one d electron that really has none, as it does the metal SrVO₃, and VO₂, whose ions really pair.", "With a U, an order of the d orbitals can distort a crystal far more than it really does."], "caution": "Some of these results are doubtful; see the notes after them.", "structure": {"cell": {"a": 10.15, "b": 11.252, "c": 8.978, "beta": 123.74}, "sites": [["Zn", "4a", 0, 0.1228, 0], ["Zn", "4a", 0.0006, 0.3758, 0.501], ["W", "4a", 0.1022, 0.1296, 0.7409], ["W", "4a", 0.11, 0.3798, 0.2476], ["W", "4a", 0.3559, 0.1254, 0.2555], ["W", "4a", 0.3664, 0.3739, 0.7591], ["O", "4a", 0.0054, 0.4878, 0.3122], ["O", "4a", 0.0061, 0.2376, 0.8207], ["O", "4a", 0.1792, 0.2632, 0.6792], ["O", "4a", 0.1815, 0.2425, 0.1854], ["O", "4a", 0.1845, 0.4886, 0.6801], ["O", "4a", 0.1858, 0.005, 0.1901], ["O", "4a", 0.3085, 0.3733, 0.4961], ["O", "4a", 0.3125, 0.124, 0.0122], ["O", "4a", 0.42, 0.3743, 0.0023], ["O", "4a", 0.4261, 0.1222, 0.4923], ["O", "4a", 0.4917, 0.2391, 0.8108], ["O", "4a", 0.4958, 0.491, 0.3177]], "relaxed_in": "r²SCAN+U (U = 3 eV on W)", "starting_structure": "a calculated one from the Alexandria database"}, "values": {"curie_temperature_K": null}, "ground_state": {"method": "r²SCAN+U", "program": "dft", "energy_above_hull_meV_per_atom": 105, "magnetic_order": "ferrimagnetic"}, "notes_on_the_results": {"notes": ["Since this calculation closes the gap, none of the figures below is given as a value.", "In this calculation it is a metal, although the ground state has a gap, so what follows are a metal's couplings and may be far from the insulator's. Its spins are W3 0.37, W2 0.30 and W1 0.28 μB, within atomic spheres. The moment on W4 (0.16 μB) counts as induced, and not as a spin. Its k-mesh is coarser than usual, since the response on the usual one is too large for what a run is given here, so the couplings are less well converged.", "The chief couplings in meV, each with the first atom's number of such neighbours: W3–W2 +24.8 (1 at 3.68 Å), +7.3 (1 at 3.77 Å), +5.6 (1 at 3.81 Å); W3–W1 +1.6 (1 at 3.77 Å), +1.7 (1 at 3.81 Å), +2.2 (1 at 3.84 Å); W2–W1 −13.2 (2 at 5.28 Å), +13.3 (1 at 5.73 Å); W2–W2 −8.2 (2 at 5.40 Å). They are chosen by strength, number and nearness, and the strongest left out is W1–W1 −5.9 (2 at 5.35 Å).", "All of one atom's couplings add up to: W3 +48.1, W2 +5.75, W1 −28.6 meV. The model fades them out between 7 and 14 Å, and each sum is of the faded ones, though the chief couplings are given whole. Couplings that aren't listed change these sums markedly.", "Cooled in UppASD, the model ends in another collinear order, 35 meV per spin below this order. That gain is 89.3% of the cooled state's energy. In that state the W2–W1 pairs at 5.28 Å that are parallel in this order have a mean cosine of −1.00, and the W2–W2 pairs at 5.40 Å that are parallel in this order have a mean cosine of −1.00.", "In a classical Monte Carlo (UppASD) the cooled state orders at 246 K, against 346 K in mean field. That state isn't the collinear order that was calculated. Couplings from small turns may not hold so far from the calculated order, so they suggest only that turning some spins would lower it. In one direction its order has next to no stiffness, since its layers or chains are hardly coupled or since couplings cancel, and a lone layer or chain of such spins never quite orders. So the Monte Carlo's figure is only an estimate: the temperature at which the order spreads across the finite sample that was simulated, or across one of its layers. Whether and where the real crystal orders would depend on its anisotropy and on quantum fluctuations, which are left out. The Curie–Weiss temperature is +59 K.", "The remaining notes are on the crystal's structure and ground state.", "The crystal's relaxation began in space group Pmn2_1 with 18 atoms in the primitive cell, and didn't keep that symmetry.", "One compound that might be among its lowest competing phases, W₈O₂₁ (from the Materials Project, space group Pbam, with 116 atoms in its primitive cell), went uncalculated, so the energy above the hull may be too low."]}, "run_times": {"this_property": ["r²SCAN single point (36 atoms, 36 k-points, spin-polarised, light settings): 36 s on 16 vCPUs (AMD EPYC).", "r²SCAN single point with exchange couplings, out of memory (36 atoms, 245 k-points, spin-polarised): 7 s on 16 vCPUs (AMD EPYC).", "r²SCAN single point with exchange couplings (36 atoms, 128 k-points, spin-polarised): 2.1 h on 32 vCPUs (Intel Xeon).", "UppASD, classical Heisenberg Monte Carlo temperature scan with the model's ground state (6 spins and 496 couplings per cell, supercells of some thousands of spins): 54 s on 16 vCPUs (Intel Xeon).", "Together these used 68 vCPU-hours."]}}